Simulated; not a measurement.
{"material": "HfO2 with Al on 6.25% of the cation sites and Ta on 6.25% of the cation sites, as a (001) film at 0% biaxial strain", "wanted": "its permittivity, stiffness and piezoelectric constants", "series": ["Fluorite oxides with 2 Al on cation sites and 2 Ta on cation sites, in a cell of 32 formula units, as a (001) film at 0% strain: the host changes", "HfO2 with 2 X on cation sites and 2 Ta on cation sites, in a cell of 32 formula units, as a (001) film at 0% strain: the element X changes", "HfO2 with 2 Al on cation sites and 2 Ta on cation sites, in a cell of 32 formula units, as a (001) film: the strain changes"], "method": "Plane-wave PAW DFT in our DFT code, at 0 K, in a neutral periodic cell of 32 formula units, Hf28Al2Ta2O64, with a smooth cutoff centred at 570 eV (510 in HSE06). Structures were searched with the learned potential PET-MAD, and relaxed on the forces of r²SCAN+rVV10. The cations are in one fixed quasi-random arrangement. The search for the tetragonal phase leans against forms in which Hf and Zr lose their eighth bond, so such a form can lie lower. The film is a bulk cell with no surfaces, whose plane is held at this strain from the same composition's stress-free polar phase (positive is tensile). It can stretch and shear out of that plane. The other phases are clamped to that plane, each in the lowest of the orientations that fit it best. One that wasn't found may last in an orientation that fits less well. Values in r²SCAN, PBEsol and LDA are each relaxed again in that functional, on its own lattice. Gaps are between the last filled and the first empty level on four k-points that include Γ, after a search for lower electronic states, and HSE06's are on the r²SCAN+rVV10 structures. Optical permittivities and Born charges are by perturbation theory, on k-points that our DFT code refines. The ions' harmonic response, the stiffness and the Berry phases are by finite differences on the k-point (¼, ¼, ¼).", "definitions": "Permittivities are relative and at fixed strain, stiffnesses are at fixed field, and piezoelectric constants are the proper ones. All are those of one domain, with no part from moving walls, hopping defects or a change of phase. Axes 1, 2 and 3 are x, y and z, which lie along or near each cell's a, b and c. In the polar phase a is the long axis, and c points along the polarisation as counted from the fluorite structure. The tetragonal phase has a cell like the fluorite's, and its fourfold axis is that of its largest shift, which is usually a. d33f is along the normal of the film, with the plane across it clamped. A mean is a third of the trace. Stiffnesses are the slopes of the stress in the strained state, and C13 is that of σ3. The effective polar frequency is that at which one vibration with all the Born charges' strength would give the ions' part of the permittivity. The shifts are means along axis 3, for a field or a strain along it, and linearity is tested only there. Coordinations are Hoppe's effective ones.", "known_errors": ["Mean errors of r²SCAN+rVV10 against measurements at room temperature, with marks that were set beforehand: monoclinic and polar fluorites' static permittivity, 17% on 4 values (mark 25%); bulk yttria-stabilised zirconia's static permittivity, 21% on 4 values (mark 20%) and 44% on 1 change with doping, which misses; doped tetragonal and cubic films' static permittivity, 41% on 6 values (mark 25%), which misses; yttria-stabilised zirconia's optical permittivity, 9% on 1 value (mark 10%).", "For HfO2 and its alloys alone, the sizes were off by these amounts: static permittivity −31 to +145% (8 values).", "For ZrO2 and its alloys alone, the sizes were off by these amounts: static permittivity −11 to +27% (6 values); optical permittivity +9% (1 value).", "Laboratories differ by up to about half on these permittivities. Stiffnesses, piezoelectric constants, strained films and uncompensated vacancies weren't checked against measurements.", "Against denser k-meshes, in one or two doped cells, the semilocal permittivities, stiffnesses and e33 moved by 0.2% at most, and the shears' e by under 2%, but the one k-point splits tetragonal HfO2's two equal principal values by up to 6%.", "In 16 polar cells VASP, along our DFT code's patterns of shifts, differed on average by 2.9% in the ions' part of ε33, 3.7% in e33 and 0.6% in C33.", "In 3 doped hafnias, the standard deviation between two or three quasi-random arrangements was 0 to 2% in the monoclinic phase's mean static permittivity, 1 to 5% in the polar one's, 18 to 39% in the tetragonal one's and 7 to 43% in e33.", "In 5 doped zirconias, the standard deviation between two or three quasi-random arrangements was 0 to 1% in the monoclinic phase's mean static permittivity, 1 to 10% in the polar one's, 2 to 7% in the tetragonal one's and 3 to 32% in e33."], "doubts": ["Some of these results are doubtful; see the notes after them."], "phases": {"polar orthorhombic (Pca2₁)": {"mean_static_permittivity": {"r²SCAN+rVV10": 21.8, "r²SCAN": 22.8, "PBEsol": 23.0, "LDA": 21.6}, "static_permittivity_normal_to_the_film": {"r²SCAN+rVV10": 23.0, "r²SCAN": 24.4, "PBEsol": 23.9, "LDA": 22.2}, "static_permittivity_11_22_33": {"r²SCAN+rVV10": [18.6, 23.7, 23.0], "r²SCAN": [19.1, 25.1, 24.4], "PBEsol": [19.8, 25.4, 23.9], "LDA": [18.8, 23.9, 22.2]}, "mean_optical_permittivity": {"r²SCAN+rVV10": 4.72, "r²SCAN": 4.69, "PBEsol": 5.13, "LDA": 5.15}, "e33_C_per_m2": {"r²SCAN+rVV10": -1.52, "r²SCAN": -1.53, "PBEsol": -1.46, "LDA": -1.54}, "e31_C_per_m2": {"r²SCAN+rVV10": -2.33, "r²SCAN": -2.85, "PBEsol": -2.21, "LDA": -1.77}, "e32_C_per_m2": {"r²SCAN+rVV10": -1.67, "r²SCAN": -1.76, "PBEsol": -1.59, "LDA": -1.51}, "e15_C_per_m2": {"r²SCAN+rVV10": -0.4, "r²SCAN": -0.53, "PBEsol": -0.39, "LDA": -0.28}, "e24_C_per_m2": {"r²SCAN+rVV10": 0.64, "r²SCAN": 0.64, "PBEsol": 0.7, "LDA": 0.72}, "d33f_pm_per_V": {"r²SCAN+rVV10": -3.77, "r²SCAN": -3.84, "PBEsol": -3.8, "LDA": -3.83}, "C11_C22_C33_GPa": {"r²SCAN+rVV10": [352, 405, 407], "r²SCAN": [307, 399, 405], "PBEsol": [342, 387, 389], "LDA": [392, 409, 405]}, "C23_C13_C12_GPa": {"r²SCAN+rVV10": [134, 101, 132], "r²SCAN": [131, 85, 114], "PBEsol": [130, 102, 130], "LDA": [139, 121, 153]}, "C44_C55_C66_GPa": {"r²SCAN+rVV10": [93, 84, 127], "r²SCAN": [91, 72, 121], "PBEsol": [86, 78, 120], "LDA": [91, 90, 130]}, "gap_eV": {"r²SCAN+rVV10": 4.27, "r²SCAN": 4.27, "PBEsol": 3.77, "LDA": 3.75, "HSE06": 5.43}, "lattice_constants_A": {"r²SCAN+rVV10": [5.233, 4.979, 5.022], "r²SCAN": [5.256, 4.991, 5.037], "PBEsol": [5.23, 4.981, 5.02], "LDA": [5.178, 4.941, 4.976]}, "what_explains_them_in_r²SCAN+rVV10": {"angles_deg": [90.7, 89.2, 90.0], "volume_per_cation_site_A3": 32.71, "density_g_per_cm3": 10.213, "by_element": {"Al": {"coordination": 5.7, "bond_A": 1.96, "bader_charge_e": 2.6, "mean_born_charge_e": 3.43, "shift_against_O_pm_per_MV_per_cm": 0.38, "shift_against_O_pm_per_percent_of_strain": -0.54}, "Hf": {"coordination": 6.7, "bond_A": 2.124, "bader_charge_e": 2.73, "mean_born_charge_e": 5.19, "shift_against_O_pm_per_MV_per_cm": 0.77, "shift_against_O_pm_per_percent_of_strain": -1.12}, "Ta": {"coordination": 6.6, "bond_A": 2.037, "bader_charge_e": 3.04, "mean_born_charge_e": 6.13, "shift_against_O_pm_per_MV_per_cm": 0.61, "shift_against_O_pm_per_percent_of_strain": -0.67}, "O": {"coordination": 3.3, "bond_A": 2.105, "bader_charge_e": -1.37, "mean_born_charge_e": -2.57}}, "mean_stress_in_the_plane_GPa": 0.0, "anions'_mean_polar_shift_A": 0.257, "effective_polar_frequency_per_cm": 307, "ions'_part_of_the_permittivity_33": {"linear": 18.4, "between fields of ±1 MV/cm": 18.4}, "with_the_ions_clamped": {"e33_C_per_m2": 0.58, "C33_GPa": 464}, "ions'_part_of_e33_C_per_m2": {"linear": -2.11, "between strains of ±0.5%": -2.11}}}, "tetragonal (P4₂/nmc)": {"orientation": "It has its fourfold axis in the film's plane.", "mean_static_permittivity": {"r²SCAN+rVV10": 24.5, "r²SCAN": 23.0, "PBEsol": 24.1, "LDA": 26.7}, "static_permittivity_normal_to_the_film": {"r²SCAN+rVV10": 30.6, "r²SCAN": 27.4, "PBEsol": 28.8, "LDA": 34.6}, "static_permittivity's_principal_values": {"r²SCAN+rVV10": [16.1, 26.7, 30.7], "r²SCAN": [16.3, 25.1, 27.8], "PBEsol": [17.1, 26.3, 29.0], "LDA": [17.0, 28.3, 34.6]}, "mean_optical_permittivity": {"r²SCAN+rVV10": 4.64, "r²SCAN": 4.6, "PBEsol": 5.01, "LDA": 5.07}, "gap_eV": {"r²SCAN+rVV10": 4.31, "r²SCAN": 4.36, "PBEsol": 3.81, "LDA": 3.75, "HSE06": 5.46}, "lattice_constants_A": {"r²SCAN+rVV10": [5.233, 4.979, 5.076], "r²SCAN": [5.256, 4.991, 5.097], "PBEsol": [5.23, 4.981, 5.087], "LDA": [5.178, 4.941, 5.03]}, "share_of_Hf_and_Zr_with_eight_bonds_of_those_that_vacancies_allow": {"r²SCAN+rVV10": 0.32, "r²SCAN": 0.18, "PBEsol": 0.18, "LDA": 0.36}, "what_explains_them_in_r²SCAN+rVV10": {"angles_deg": [89.7, 90.4, 90.0], "volume_per_cation_site_A3": 33.06, "density_g_per_cm3": 10.103, "by_element": {"Al": {"coordination": 4.0, "bond_A": 1.795, "bader_charge_e": 2.59, "mean_born_charge_e": 3.23, "shift_against_O_pm_per_MV_per_cm": 1.08}, "Hf": {"coordination": 6.3, "bond_A": 2.111, "bader_charge_e": 2.73, "mean_born_charge_e": 5.15, "shift_against_O_pm_per_MV_per_cm": 1.1}, "Ta": {"coordination": 6.3, "bond_A": 2.025, "bader_charge_e": 3.04, "mean_born_charge_e": 6.08, "shift_against_O_pm_per_MV_per_cm": 0.82}, "O": {"coordination": 3.0, "bond_A": 2.082, "bader_charge_e": -1.37, "mean_born_charge_e": -2.54}}, "mean_stress_in_the_plane_GPa": -1.6, "anions'_mean_tetragonal_shift_along_a_b_c_A": [0.36, 0.01, 0.02], "effective_polar_frequency_per_cm": 279, "ions'_part_of_the_permittivity_33": {"linear": 25.8, "between fields of ±1 MV/cm": 26.0}}}, "monoclinic (P2₁/c)": {"orientation": "It has its long axis (when stress-free) along the film's normal and its twofold axis in the film's plane.", "mean_static_permittivity": {"r²SCAN+rVV10": 18.2, "r²SCAN": 18.7, "PBEsol": 19.2, "LDA": 18.3}, "static_permittivity_normal_to_the_film": {"r²SCAN+rVV10": 15.3, "r²SCAN": 15.6, "PBEsol": 16.0, "LDA": 15.1}, "static_permittivity's_principal_values": {"r²SCAN+rVV10": [15.0, 19.7, 20.0], "r²SCAN": [15.4, 20.0, 20.6], "PBEsol": [15.7, 20.9, 20.9], "LDA": [14.9, 19.8, 20.1]}, "mean_optical_permittivity": {"r²SCAN+rVV10": 4.62, "r²SCAN": 4.58, "PBEsol": 4.99, "LDA": 5.02}, "gap_eV": {"r²SCAN+rVV10": 4.19, "r²SCAN": 4.2, "PBEsol": 3.66, "LDA": 3.64, "HSE06": 5.32}, "lattice_constants_A": {"r²SCAN+rVV10": [5.233, 4.979, 5.219], "r²SCAN": [5.256, 4.991, 5.247], "PBEsol": [5.23, 4.981, 5.232], "LDA": [5.178, 4.941, 5.181]}, "what_explains_them_in_r²SCAN+rVV10": {"angles_deg": [98.4, 89.7, 90.0], "volume_per_cation_site_A3": 33.64, "density_g_per_cm3": 9.931, "by_element": {"Al": {"coordination": 5.3, "bond_A": 1.948, "bader_charge_e": 2.6, "mean_born_charge_e": 3.49, "shift_against_O_pm_per_MV_per_cm": 0.71}, "Hf": {"coordination": 6.7, "bond_A": 2.123, "bader_charge_e": 2.72, "mean_born_charge_e": 5.12, "shift_against_O_pm_per_MV_per_cm": 0.41}, "Ta": {"coordination": 6.6, "bond_A": 2.04, "bader_charge_e": 3.04, "mean_born_charge_e": 6.19, "shift_against_O_pm_per_MV_per_cm": 0.37}, "O": {"coordination": 3.4, "bond_A": 2.107, "bader_charge_e": -1.37, "mean_born_charge_e": -2.54}}, "mean_stress_in_the_plane_GPa": 1.1, "effective_polar_frequency_per_cm": 340, "ions'_part_of_the_permittivity_33": {"linear": 10.8, "between fields of ±1 MV/cm": 10.9}}}}, "r²SCAN+rVV10_structure_of_the_polar_phase": {"cell_A": [[10.467, 0.0, 0.0], [0.0, 9.958, 0.0], [0.144, -0.118, 10.042]], "fractional_positions": {"Al": "0.9690 0.0037 0.9832; 0.4653 0.5057 0.4856", "Hf": "0.9815 0.9887 0.5049; 0.0164 0.7646 0.7586; 0.0167 0.7641 0.2483; 0.9858 0.4894 0.0008; 0.9897 0.4935 0.4987; 0.0181 0.2559 0.7480; 0.0166 0.2509 0.2449; 0.7636 0.9896 0.7529; 0.7713 0.9914 0.2469; 0.7391 0.7592 0.0016; 0.7311 0.7514 0.5001; 0.7687 0.4926 0.2538; 0.7322 0.2558 0.0057; 0.7374 0.2583 0.5005; 0.4890 0.9931 0.9970; 0.4854 0.9903 0.5040; 0.5136 0.7502 0.7438; 0.5171 0.7585 0.2503; 0.4829 0.4905 0.0053; 0.5169 0.2634 0.7487; 0.2659 0.9892 0.7560; 0.2683 0.9892 0.2486; 0.2355 0.7584 0.0006; 0.2325 0.7585 0.5020; 0.2715 0.4909 0.7470; 0.2640 0.4913 0.2518; 0.2303 0.2493 0.9979; 0.2378 0.2568 0.4981", "Ta": "0.7706 0.4888 0.7528; 0.5160 0.2668 0.2616", "O": "0.8654 0.8602 0.8774; 0.8816 0.8516 0.6275; 0.8649 0.8547 0.3755; 0.8944 0.8646 0.1210; 0.9316 0.5881 0.8200; 0.8147 0.5852 0.5784; 0.9330 0.5926 0.3237; 0.8175 0.5895 0.0736; 0.8607 0.3575 0.8723; 0.8941 0.3603 0.6263; 0.8651 0.3574 0.3757; 0.8844 0.3536 0.1242; 0.9320 0.0907 0.8209; 0.8153 0.0914 0.5762; 0.9296 0.0924 0.3280; 0.8201 0.0894 0.0658; 0.6157 0.8837 0.8724; 0.6323 0.8890 0.6235; 0.6172 0.8991 0.3733; 0.6403 0.8948 0.1229; 0.6885 0.6508 0.8144; 0.5628 0.6445 0.5643; 0.6842 0.6617 0.3183; 0.5700 0.6583 0.0694; 0.6204 0.3999 0.8812; 0.6581 0.3809 0.6435; 0.6020 0.3969 0.3919; 0.6312 0.3935 0.1373; 0.6769 0.1542 0.8325; 0.5697 0.1580 0.5717; 0.6814 0.1705 0.3133; 0.5642 0.1626 0.0835; 0.3662 0.8549 0.8752; 0.3831 0.8538 0.6260; 0.3674 0.8601 0.3754; 0.3949 0.8575 0.1235; 0.4335 0.5895 0.8272; 0.3187 0.5907 0.5660; 0.4322 0.5911 0.3213; 0.3160 0.5878 0.0739; 0.3667 0.3531 0.8769; 0.4006 0.3689 0.6202; 0.3679 0.3592 0.3754; 0.3892 0.3489 0.1322; 0.4349 0.0899 0.8186; 0.3179 0.0906 0.5725; 0.4380 0.1039 0.3226; 0.3180 0.0858 0.0669; 0.1080 0.9022 0.8918; 0.1319 0.8961 0.6331; 0.1159 0.8973 0.3811; 0.1510 0.8776 0.1394; 0.1837 0.6632 0.8174; 0.0660 0.6617 0.5747; 0.1806 0.6579 0.3258; 0.0673 0.6550 0.0704; 0.1154 0.3944 0.8727; 0.1420 0.3932 0.6226; 0.1157 0.3914 0.3724; 0.1353 0.3878 0.1228; 0.1851 0.1621 0.8155; 0.0678 0.1595 0.5676; 0.1858 0.1603 0.3166; 0.0636 0.1431 0.0655"}}, "notes_on_the_results": {"doubts": ["In every method the tetragonal cell has distorted with the cell's own period, and only 18 to 36% of the Hf and Zr that could have eight bonds keep them. That can halve its permittivity."]}, "run_times": ["one phase's search with PET-MAD, and its r²SCAN+rVV10 relaxations in our DFT code, 6 runs (96 atoms): 275 to 509 s each on 4 vCPUs (AMD EPYC).", "one phase's r²SCAN+rVV10 relaxations in our DFT code as a clamped film, with starts and steps from PET-MAD, 3 runs (96 atoms): 265 to 506 s each on 8 vCPUs (Intel Xeon).", "r²SCAN+rVV10 relaxations and responses to fields and strains, for 3 phases, in our DFT code (96 atoms): 5,861 s on 16 vCPUs (Intel Xeon).", "the phases relaxed again in r²SCAN, in our DFT code, with steps from PET-MAD (96 atoms): 492 s on 8 vCPUs (Intel Xeon).", "r²SCAN relaxations and responses to fields and strains, for 3 phases, in our DFT code (96 atoms): 3,299 s on 16 vCPUs (Intel Xeon).", "the phases relaxed again in PBEsol, in our DFT code, with steps from PET-MAD (96 atoms): 343 s on 8 vCPUs (Intel Xeon).", "PBEsol relaxations and responses to fields and strains, for 3 phases, in our DFT code (96 atoms): 2,273 s on 16 vCPUs (Intel Xeon).", "the phases relaxed again in LDA, in our DFT code, with steps from PET-MAD (96 atoms): 945 s on 8 vCPUs (Intel Xeon).", "LDA relaxations and responses to fields and strains, for 3 phases, in our DFT code (96 atoms): 4,520 s on 16 vCPUs (Intel Xeon).", "HSE06 single points in our DFT code, with a search for lower electronic states (96 atoms): 928 s on 16 vCPUs (Intel Xeon)."]}